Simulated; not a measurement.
{"formula": "Sc5CoPd2", "space_group": "Pbam", "property": "magnetic ground state among collinear orders", "method": {"name": "r²SCAN", "program": "dft", "known_error": "On metals of V to Ni other than oxides and halides in our tests, it told rightly whether a magnet has a net moment or is an antiferromagnet in 82 of 96, made strong magnets' net moments 14% too large on average, and gave moments to 13 of 22 that have no magnetic order. Its competing phases and elements may have used any of our builds. Put on one zero, their energies agreed within 0.13 meV per atom in nine of ten, but about one magnetic run in fifty ended in another state."}, "notes": ["The moments are spins alone, and a site's is that within a sphere whose radius is about 0.4 of its atom's shortest bond.", "A label such as Sc1 counts that element's sites, in the structure's order.", "r²SCAN puts the magnetic metals Cr, Fe and Co too low in energy beside many of their compounds, so one that has been made can seem unstable, most of all where that element is among its competing phases.", "Plain r²SCAN's moments in the antiferromagnetic metals that we tested were about right where the measured ones are large, but 1 to 2 μB too high where those are about 2 μB or less. Plain r²SCAN also gives moments, small or large, to many metals that have no magnetic order."], "caution": "Some of these results are doubtful; see the notes after them.", "structure": {"cell": {"a": 5.897, "b": 11.158, "c": 4.575}, "sites": [["Sc", "2a", 0, 0, 0], ["Sc", "4g", 0.1497, 0.283, 0], ["Sc", "4h", 0.1661, 0.6068, 0.5], ["Co", "2c", 0, 0.5, 0], ["Pd", "4h", 0.1398, 0.8722, 0.5]], "relaxed_in": "r²SCAN", "starting_structure": "a calculated one from the Alexandria database"}, "values": {"magnetic_order": "antiferromagnetic", "kind_of_order_is_decided_in_this_method": false, "net_moment_μB_per_formula_unit": 0.0, "site_moments_μB": {"Sc1": [0.03, -0.03], "Sc2": [0.05, -0.05], "Sc3": [0.11, -0.11], "Co": [1.25, -1.25], "Pd": [0.04, -0.04]}, "list_of_orders": [{"order": "the ground state's order (spins opposed in none of the Co–Co pairs at 4.57 Å, none at 5.90 Å and all at 6.31 Å)", "energy_meV_per_magnetic_atom": -1.0}, {"order": "parallel spins", "energy_meV_per_magnetic_atom": 0}, {"order": "spins opposed in all of the Co–Co pairs at 4.57 Å, none at 5.90 Å and none at 6.31 Å", "energy_meV_per_magnetic_atom": 1.0}, {"order": "spins opposed in none of the Co–Co pairs at 4.57 Å, none at 5.90 Å and half at 6.31 Å", "energy_meV_per_magnetic_atom": 1.2}]}, "ground_state": {"method": "r²SCAN", "program": "dft", "energy_above_hull_meV_per_atom": 51}, "notes_on_the_results": {"notes": ["By their coarse meshes of k-points, the list's energies can be several meV off.", "The magnetic order is undecided, since the lowest states are too close to rank with confidence. One of them has a net moment of 0.7 μB per formula unit, and the values are for another. Spins are parallel out to 5.90 Å, and opposed in all of the Co–Co pairs at 6.31 Å and in none at 7.46 Å. The spins form alternating (010) layers, 5.6 Å apart.", "This is the lowest state found from nine collinear starts. The list's distances and energies, per Co, are from rougher runs with fewer k-points, on the structure relaxed from parallel spins. With the full k-points, and relaxed only where that promised a gain, this state lies 2.5 meV per Co below parallel spins. Relaxing this order promised next to no gain, so its structure is the one to which the parallel start relaxed. The list leaves out further states, from +1.8 up."]}}